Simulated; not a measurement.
{"formula": "HoPt", "space_group": "Pnma", "property": "phonon-limited electrical resistivity", "method": {"name": "Harmonic phonons and their coupling to the electrons by linear response in r²SCAN, without spin–orbit coupling, and then the Boltzmann equation, whose result our own script scales to the converged plasma energy", "program": "our DFT code", "known_error": "In our tests it gave 0.35 to 1.6 times the measured resistivities of 37 compounds, and typically 0.85 times, but no crystal in those tests has 4f moments."}, "notes": ["The mesh of phonons stands for a supercell 11 Å wide. The electrons' smearing of 0.4 eV, with which the phonons were calculated, can hide a weak charge-density wave. For the sums over the Fermi surface, the phonons and their coupling were interpolated onto a much denser mesh.", "The resistivity that is given without an axis is the inverse of the conductivity's mean over directions, the mean free path is a mean too, and the plasma energy a root mean square.", "The mean free path isn't scaled to the converged plasma energy, and its convergence with the mesh for the Fermi surface wasn't checked. With an eighth of the points on the mesh for the Fermi surface, the resistivity comes out within 1%, and the wire's differs by under 1%. The full mesh's density of states is within 3% of the converged one. The phonons' own mesh wasn't refined. At q = (0.5, 0, 0), q = (0.5, 0, 0.5), q = (0.5, 0.5, 0) and q = (0.5, 0.5, 0.5) in the reciprocal axes of the cell that is given, where a distortion would double the primitive cell, the phonons are merely interpolated, so an instability there could be missed.", "The 4f moments of Ho, which would scatter the carriers too, are left out. Spin–orbit coupling is left out, which may matter with Pt.", "In our tests on 20 superconductors, λ in r²SCAN was typically 1.5 times the value inferred from experiment.", "The remaining notes are on the crystal's structure and ground state.", "Ho is calculated as trivalent, with its 4f electrons held in the core, so their moment and levels are left out. Its PAW file is pslibrary's, regenerated with an added f projector that was set by agreement with VASP.", "The ground state's values with spin–orbit coupling are our DFT code's without it, plus the changes that VASP finds in r²SCAN, since our DFT code can't add it with our PAW files that hold 4f electrons in the core."], "caution": "The crystal's structure or ground state is in some doubt; see the notes after the results.", "structure": {"cell": {"a": 6.969, "b": 4.472, "c": 5.507}, "sites": [["Ho", "4c", 0.1829, 0.25, 0.1417], ["Pt", "4c", 0.0436, 0.25, 0.6562]], "relaxed_in": "r²SCAN", "starting_structure": "a calculated one from the Materials Project"}, "values": {"resistivity_300K_microohm_cm": 20, "resistivity_by_axis_300K_microohm_cm": {"a": 19, "b": 16, "c": 30}, "resistivity_rise_300K_percent_per_K": 0.34, "resistivity_77K_microohm_cm": 4.2, "resistivity_of_8nm_wire_along_best_of_three_axes_300K_microohm_cm": 31, "current_weighted_mean_free_path_300K_nm": 8.4, "drude_lifetime_300K_fs": 15, "electronic_thermal_conductivity_by_wiedemann_franz_300K_W_per_m_K": 36, "plasma_energy_eV": 4.1, "plasma_energy_by_axis_eV": {"a": 4.2, "b": 4.6, "c": 3.3}, "root_mean_square_fermi_speed_1e6_m_per_s": 0.51, "states_of_both_spins_at_fermi_level_per_eV_per_atom": 0.52, "electron_phonon_coupling_lambda": 0.28, "transport_electron_phonon_coupling": 0.28, "phonon_energy_below_which_half_of_the_transport_coupling_lies_meV": 10, "phonon_energy_below_which_half_of_the_resistivity_at_77K_lies_meV": 9.4}, "ground_state": {"method": "r²SCAN", "program": "our DFT code", "energy_above_hull_meV_per_atom": 0, "magnetic_order_without_4f_moments": "none"}, "notes_on_the_results": {"notes": ["In μΩ cm, the resistivity is 1207 times the transport coupling, λ_tr, over the square of the plasma energy in eV, times 0.98 for how fully 300 K excites the phonons, and times 1.01 for the rest: the current favours the states that scatter least, and the bands change within kT of the Fermi level. The rise with temperature and the value at 77 K are by Ziman's formula, which at 77 K lay 10 to 80% above the full Boltzmann equation in our tests.", "The wire is a square one along b, the best of three directions at right angles, whose walls scatter every electron diffusely. Wires in other directions may differ: in our two tests on cubic metals, they gave up to 7% more in NiAl, and about twice as much in ReO₃.", "The remaining notes are on the crystal's structure and ground state.", "Only estimates put some other structures of this formula higher, so one may still be lower. They rest partly on a stored DFT result in VASP's r²SCAN, shifted by a fit to the scale of our DFT code's r²SCAN, and partly on a structure that a learned potential relaxed, and DFT didn't."]}, "run_times": {"this_property": ["Our DFT code, r²SCAN single point, 2 runs (8 atoms): 8 s (48 k-points) and 22 s (480 k-points) on 4 vCPUs (Intel Xeon 6975P-C).", "Our DFT code, r²SCAN relaxation (8 atoms, 240 k-points, 2 steps): 9 s on 4 vCPUs (AMD EPYC 9R45).", "Our DFT code, r²SCAN DFPT electron–phonon coupling with its ground state, Boltzmann resistivity and Eliashberg equations (8 atoms, 216 k-points, 8-point q-mesh, 4,096-point fine k- and q-mesh): 24 min on 60 vCPUs (AMD EPYC).", "Together these used 24 vCPU-hours."]}}